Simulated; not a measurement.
{"formula": "YGaO3", "space_group": "Pnma", "property": "lattice thermal conductivity", "of": {"temperature_K": 300}, "method": {"name": "the phonons' Boltzmann equation with three-phonon, four-phonon and isotope scattering, and wave-like tunnelling between branches, on forces from r²SCAN", "program": "The DFT code, phono3py 4.13 and FourPhonon 1.3, with our own scripts for the force constants", "known_error": "In our test of r²SCAN near 300 K on 44 crystals that are bonded in three dimensions, it lay typically 13% above single crystals' measured values and 50% above polycrystals', and one in ten was off by a factor of 2."}, "notes": ["The crystal is taken as perfectly ordered, and any mixing of its elements on one kind of site, as in a solid solution, would usually lower the conductivity, and greatly if their masses differ widely.", "The conductivity is a mean over directions, for the perfect lattice as it is at 0 K, whether or not that survives to this temperature.", "The force constants were fitted to the forces in 70 randomly displaced supercells, with Born charges found by perturbation theory with r²SCAN.", "The strongest bonds set the cubic forces' share, which says little of a loosely held atom.", "The carriers' medians are weighted by the heat that each mode carries, and that of the free path needn't be the product of the other two. These medians follow whichever modes still carry the heat, so more scattering can raise them.", "Branches are counted from the lowest at each wavevector.", "The phonons' mesh has 315 wavevectors, and a listed mode's share of the heat is that of all its equivalent wavevectors together. The modes nearest Γ also stand for the longer waves that the mesh misses, so their shares, and those of the lowest frequencies, depend on the mesh.", "Tunnelling between branches is in the conductivity, and is left out of the shares of the heat and of the medians. Tunnelling isn't calculated again for any figure in grains, with one isotope or without four-phonon scattering.", "The grains' walls are taken to scatter every phonon.", "Wavevectors q are in the reciprocal axes of the conventional cell.", "The remaining notes are on the crystal's structure and ground state.", "The gap in r²SCAN is typically 20 to 30% too narrow, by our tests."], "values": {"conductivity_W_per_m_K": 7.2, "conductivity_by_axis_W_per_m_K": {"a": 6.7, "b": 7.5, "c": 7.5}, "isotopically_pure_conductivity_W_per_m_K": 7.3, "conductivity_in_100_nm_grains_W_per_m_K": 4.9, "lattice_thermal_diffusivity_mm2_per_s": 2.4, "isochoric_heat_capacity_MJ_per_m3_K": 2.95, "heat_carriers": {"median_free_path_nm": 42, "median_speed_km_per_s": 3.5, "median_lifetime_ps": 9.7, "percent_of_heat_capacity_that_carries_half_the_heat": 0.6}, "frequency_below_which_heat_is_carried_cm-1": {"50%": 77, "90%": 226}, "percent_of_heat_by_frequency_cm-1": {"0 to 50": 23, "50 to 100": 44, "100 to 150": 12, "150 to 200": 6, "200 to 250": 6, "250 to 300": 2, "300 to 350": 1, "350 to 400": 1, "over 400": 4}, "percent_of_heat_by_branch": {"1": 20, "2": 26, "3": 27, "4": 3, "5": 1, "6": 1, "7 to 60": 23}, "modes_that_carry_the_most_heat": [{"branch": 3, "at": "q = (0, 0, 1/9)", "equivalent_wavevectors": 2, "frequency_cm-1": 50, "speed_km_per_s": 7.0, "lifetime_ps": 48, "percent_of_heat": 6.2}, {"branch": 3, "at": "q = (1/7, 0, 0)", "equivalent_wavevectors": 2, "frequency_cm-1": 60, "speed_km_per_s": 6.7, "lifetime_ps": 22, "percent_of_heat": 3.4}, {"branch": 3, "at": "q = (0, 1/5, 1/9)", "equivalent_wavevectors": 4, "frequency_cm-1": 79, "speed_km_per_s": 6.6, "lifetime_ps": 13, "percent_of_heat": 3.3}, {"branch": 3, "at": "q = (1/7, 1/5, 0)", "equivalent_wavevectors": 4, "frequency_cm-1": 91, "speed_km_per_s": 6.9, "lifetime_ps": 11, "percent_of_heat": 3.0}, {"branch": 3, "at": "q = (1/7, 1/5, 1/9)", "equivalent_wavevectors": 8, "frequency_cm-1": 101, "speed_km_per_s": 6.3, "lifetime_ps": 6.8, "percent_of_heat": 2.7}, {"branch": 3, "at": "q = (0, 1/5, 0)", "equivalent_wavevectors": 2, "frequency_cm-1": 60, "speed_km_per_s": 6.5, "lifetime_ps": 16, "percent_of_heat": 2.6}, {"branch": 2, "at": "q = (1/7, 1/5, 1/9)", "equivalent_wavevectors": 8, "frequency_cm-1": 54, "speed_km_per_s": 3.6, "lifetime_ps": 19, "percent_of_heat": 2.5}, {"branch": 2, "at": "q = (1/7, 0, 0)", "equivalent_wavevectors": 2, "frequency_cm-1": 39, "speed_km_per_s": 4.4, "lifetime_ps": 35, "percent_of_heat": 2.5}], "heat_capacity_weighted_anharmonic_linewidth_percent_of_frequency": 2.3, "cubic_forces_at_classical_thermal_displacements_percent_of_harmonic": 14, "four_phonon_percent_of_heat_carrying_phonons_scattering": 5, "tunnelling_percent_of_conductivity": 8}, "structure": {"cell": {"a": 5.535, "b": 7.547, "c": 5.256}, "sites": [["Y", "4c", 0.0671, 0.25, 0.4821], ["Ga", "4a", 0, 0, 0], ["O", "4c", 0.4651, 0.25, 0.6057], ["O", "8d", 0.197, 0.5543, 0.6952]], "relaxed_in": "r²SCAN", "starting_structure": "a calculated one from the Materials Cloud three-dimensional crystals database, as copied in the data set Massive Atomic Diversity"}, "ground_state": {"method": "r²SCAN", "program": "dft", "energy_above_hull_meV_per_atom": 31, "magnetic_order": "none"}, "notes_on_the_results": {"notes": ["The conductivity would be 5% higher without four-phonon scattering, and unchanged in the relaxation-time approximation.", "Our own correction for the longest sound waves, which phono3py's mesh samples poorly, gives 16% of the conductivity.", "A separate calculation of its harmonic spectrum, by frozen waves, found no imaginary mode at its own wavevectors."]}, "run_times": {"this_property": ["Drawing of randomly displaced supercells: 2 s on 4 vCPUs (Intel Xeon).", "r²SCAN single point, 68 runs: from 7 s (60 atoms, 2×2×2 k-mesh) to 74 s (100 atoms, 6 k-points) on 16 vCPUs, summing to 29 min.", "r²SCAN single point, 6 runs (60 atoms, 6 k-points): 18 to 19 s each on 4 vCPUs (AMD EPYC), summing to 1.8 min.", "r²SCAN DFPT permittivity and Born charges with their ground state (20 atoms, 54 k-points, 96-point k-mesh for the field's response in a reduced basis): 1.7 min on 16 vCPUs (AMD EPYC).", "phono3py and FourPhonon, phonon Boltzmann transport with three-phonon scattering and randomly sampled four-phonon processes, after a fit of force constants to given forces (20 atoms, 315 three-phonon q-points): 3.6 min on 16 vCPUs (AMD EPYC).", "Together these used 9.4 vCPU-hours."]}}